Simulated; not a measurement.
{"formula": "NaBiO3", "space_group": "R-3", "property": "relaxed structure and ground state", "method": {"name": "vdW-DF3-opt2", "program": "VASP 6.6.1", "in_general": "The crystal is relaxed with density functional theory in VASP, a plane-wave PAW code, using vdW-DF3-opt2, a nonlocal van der Waals functional, with spin. DFT starts from a learned potential's guess (PET-MAD or PET-OMat) where that lies near the starting structure, and from the starting structure too where the guess goes far. A few collinear magnetic orders are tried wherever a moment survives, and the relaxation keeps the starting symmetry unless such an order lowers it. All this is at 0 K, for perfectly ordered crystals, without zero-point energy, spin–orbit coupling or a Hubbard U. VASP gives the energies, forces and stresses, and our own optimiser moves the atoms and the cell, with the stress corrected for the finite cutoff."}, "values": {"volume_Å3_per_atom": 14.53, "density_g_per_cm3": 6.4, "formation_energy_eV_per_atom": -1.286, "band_gap_eV": 1.12, "least_direct_gap_eV": 1.25, "magnetic_order": "none"}, "structure": {"cell": {"a": 5.633, "c": 15.864}, "sites": [["Na", "6c", 0, 0, 0.1382], ["Bi", "6c", 0, 0, 0.3442], ["O", "18f", 0.0185, 0.387, 0.9242]], "relaxed_in": "vdW-DF3-opt2", "starting_structure": "a measured one from the Crystallography Open Database", "before_relaxation": {"space_group": "R-3", "cell": {"a": 5.567, "c": 15.989}, "sites": [["Na", "6c", 0, 0, 0.1446], ["Bi", "6c", 0, 0, 0.3428], ["O", "18f", 0.0174, 0.3888, 0.9256]]}}, "measured": ["Measured at an unlisted temperature: a = 5.567 Å and c = 15.989 Å (Kumada et al., Materials Research Bulletin 35, 2397, 2000; COD 1526788). The relaxed volume is 1.6% larger. In the measured cell, the relaxed fractional coordinates put every atom within 0.11 Å of its measured place."], "notes_on_the_results": {"notes": ["Relaxed NaBiO₃: space group R-3, 10 atoms in the primitive cell, 14.53 Å³ per atom, 6.40 g/cm³", "Neighbours: Na has 6 O (3 at 2.35 and 3 at 2.53 Å) [NaO₆ octahedron, angles 70 to 103°]. Bi has 6 O (3 at 2.12 and 3 at 2.17 Å) [BiO₆ octahedron, angles 81 to 98°]. O has 2 Bi at 2.12 and 2.17 Å and 2 Na at 2.35 and 2.53 Å. The shortest Na–Bi distance is 3.27 Å, Bi–Bi 3.27 Å and Na–Na 3.37 Å.", "Formation energy: −1.286 eV per atom, from bcc Na (space group Im-3m), rhombohedral Bi (space group R-3m) and O₂ molecules.", "Magnetism: no moments survive from a start with parallel spins.", "Band gap (vdW-DF3-opt2): 1.12 eV, indirect, from a point near k = (0.53, −0.39, 0.33) to Γ. The least direct gap is 1.25 eV, at Γ. Here k is in the reciprocal axes of the conventional cell."]}, "run_times": {"this_calculation": ["VASP, vdW-DF3-opt2 single point, 2 runs (10 atoms): 27 s (50 k-points, spin-polarised, light settings) and 42 s (162 k-points) on 16 vCPUs (AMD EPYC).", "The learned potential PET-OMat, finite-difference Hessian to precondition DFT's relaxation (10 atoms): 9 s on 4 vCPUs (Intel Xeon).", "VASP, vdW-DF3-opt2 relaxation (10 atoms, 50 k-points, 4 steps): 75 s on 16 vCPUs (AMD EPYC).", "VASP, vdW-DF3-opt2 single point with band energies (10 atoms, 4×4×4 k-mesh, bands at 130 k-points): 1.8 min on 16 vCPUs (Intel Xeon).", "Together these used 68 vCPU-minutes."]}}